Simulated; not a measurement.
{"material": "amorphous AlN on GaSb", "family": "amorphous insulators on silicon, germanium and other cubic channels", "design": {"channel": "GaSb", "host": "Al", "guest": null, "share": 0.1, "nitrogen": 1}, "what": "one periodic stack of amorphous AlN and GaSb(001), with two interfaces", "formula": "Al110Ga48N118Sb40", "method": "A stack is periodic, with two abrupt interfaces on GaSb(001), and has no native oxide, interlayer, hydrogen or fixed charge. Both of the channel's faces end in Ga. The insulator has just enough extra anions to take the electrons of the faces' cut bonds. The insulator was melted and quenched between the faces by the learned potential PET-MAD, with every mass set to 25 u, under restraints that keep the channel whole, its back bonds free of anions, the anions apart and the film unpolarised. Then r²SCAN relaxed it for up to about eight steps at one k-point, with the channel's inner planes held, and lined up the two sides by the potentials at their atoms. The insulator's edges are medians over 6 cells of the glass alone, which PET-MAD quenched and r²SCAN relaxed. They are from PBE0 with 1/ε∞ of exact exchange, in one snapshot of PET-MAD's zero-point and 300 K vibrations. The channel's edges are HSE06's at r²SCAN's lattice, with the valence edge raised as spin–orbit coupling raises r²SCAN's. The code is our DFT code, but for the channel's lattice and spin–orbit shift and the glass's ε∞, which are VASP's.", "check_against_measurements": {"summary": "This method failed its check, against internal photoemission from one group on 12 channels and photoemission from seven groups on silicon. Between channels, a change in the insulator's conduction edge over the channel's valence edge was 0.68 eV off (root mean square), where 0.5 was allowed and predicting no change gives 0.70. A change of insulator was 0.69 eV off for electrons, against 0.64, and 0.87 for holes, against 0.92. Without silica, both were about twice as far off as predicting no change. Against internal photoemission, the conduction edges of insulators other than silica lay 0.5 eV too low on silicon, on average, and 0.5 eV too high on germanium. Barriers for holes were 0.7 eV too high on average, and Al₂O₃'s and HfO₂'s on silicon 0.9 to 2.3 eV too high. Nine of the alloy channels weren't compared, SiGe among them. The channel's gap, which the barrier for electrons subtracts, is unchecked, as are the density, the permittivity and the bonds.", "properties": {}}, "caveats": ["The potential feels no long-range field, and it sets where the ions near the interface end up, and so the interface's dipole. Melting eight pairs again in r²SCAN moved their mean barriers by up to 0.7 eV, and the standard errors leave that out.", "A stack has a gap if r²SCAN gives it over 0.3 eV at its one k-point. The others are averaged in, and the mean is unsound if they are the majority.", "By our own rule, a cell is partly crystallised if its cations' strongest Bragg peak is over half a perfect crystal's. Glassy ones have 0.15 to 0.4 of it, and some lie between.", "The hybrid's gaps of these glasses can miss those of real films by about 2 eV either way. Silica's is 9.9 eV against a measured 8.9 (Afanas'ev and Stesmans, 2000)."], "this_stack": {"electron_barrier_ev": 1.333, "hole_barrier_ev": 1.789, "r2scan_gap_at_one_k_point_ev": 0.868}, "mean_of_all_stacks": {"electron_barrier_ev": 1.417, "hole_barrier_ev": 1.705, "percent_with_a_gap": 50.0}, "partly_crystallised": false, "strongest_bragg_peak_of_the_cations": 0.166, "mean_atom_of_the_channel_faces": {"bonds_to_insulator_anions": 1.625, "bonds_to_insulator_cations": 0.5, "bonds_along_the_face": 0.0, "share_with_under_four_bonds": 0.25}, "largest_force_left_ev_angstrom": 0.103, "quench_ps": 13.8, "structure_from_learned_potential": {"lattice_angstrom": [[12.272, 0.0, 0.0], [0.0, 12.272, 0.0], [0.0, 0.0, 34.971]], "sites_fractional": [["Ga", 0.011, 0.9759, 0.4351], ["Ga", 0.1886, 0.1962, 0.4265], ["Ga", 0.0243, 0.4605, 0.437], ["Ga", 0.2622, 0.7578, 0.4394], ["Ga", 0.4325, 0.9179, 0.4362], ["Ga", 0.8069, 0.2844, 0.4657], ["Ga", 0.4631, 0.4533, 0.4184], ["Ga", 0.8137, 0.817, 0.4354], ["Sb", 0.1409, 0.3705, 0.3845], ["Sb", 0.3736, 0.109, 0.4003], ["Sb", 0.134, 0.8618, 0.3912], ["Sb", 0.3818, 0.6337, 0.3921], ["Sb", 0.6475, 0.3612, 0.402], ["Sb", 0.8848, 0.1606, 0.4008], ["Sb", 0.6299, 0.8839, 0.4002], ["Sb", 0.8852, 0.6213, 0.4032], ["Ga", 0.0011, 0.2568, 0.3473], ["Ga", 0.254, 0.0011, 0.3504], ["Ga", 0.9942, 0.7397, 0.3515], ["Ga", 0.2598, 0.5116, 0.3477], ["Ga", 0.5042, 0.2476, 0.355], ["Ga", 0.7578, 0.0108, 0.3547], ["Ga", 0.5123, 0.7596, 0.3511], ["Ga", 0.751, 0.5023, 0.355], ["Sb", 0.125, 0.125, 0.3071], ["Sb", 0.375, 0.375, 0.3071], ["Sb", 0.125, 0.625, 0.3071], ["Sb", 0.375, 0.875, 0.3071], ["Sb", 0.625, 0.125, 0.3071], ["Sb", 0.875, 0.375, 0.3071], ["Sb", 0.625, 0.625, 0.3071], ["Sb", 0.875, 0.875, 0.3071], ["Ga", 0.0, 0.0, 0.2632], ["Ga", 0.25, 0.25, 0.2632], ["Ga", 0.0, 0.5, 0.2632], ["Ga", 0.25, 0.75, 0.2632], ["Ga", 0.5, 0.0, 0.2632], ["Ga", 0.75, 0.25, 0.2632], ["Ga", 0.5, 0.5, 0.2632], ["Ga", 0.75, 0.75, 0.2632], ["Sb", 0.125, 0.375, 0.2193], ["Sb", 0.375, 0.125, 0.2193], ["Sb", 0.125, 0.875, 0.2193], ["Sb", 0.375, 0.625, 0.2193], ["Sb", 0.625, 0.375, 0.2193], ["Sb", 0.875, 0.125, 0.2193], ["Sb", 0.625, 0.875, 0.2193], ["Sb", 0.875, 0.625, 0.2193], ["Ga", 0.0, 0.25, 0.1755], ["Ga", 0.25, 0.0, 0.1755], ["Ga", 0.0, 0.75, 0.1755], ["Ga", 0.25, 0.5, 0.1755], ["Ga", 0.5, 0.25, 0.1755], ["Ga", 0.75, 0.0, 0.1755], ["Ga", 0.5, 0.75, 0.1755], ["Ga", 0.75, 0.5, 0.1755], ["Sb", 0.125, 0.125, 0.1316], ["Sb", 0.375, 0.375, 0.1316], ["Sb", 0.125, 0.625, 0.1316], ["Sb", 0.375, 0.875, 0.1316], ["Sb", 0.625, 0.125, 0.1316], ["Sb", 0.875, 0.375, 0.1316], ["Sb", 0.625, 0.625, 0.1316], ["Sb", 0.875, 0.875, 0.1316], ["Ga", 0.9959, 0.006, 0.0877], ["Ga", 0.243, 0.2584, 0.0868], ["Ga", 0.9952, 0.5027, 0.0847], ["Ga", 0.2506, 0.7522, 0.0888], ["Ga", 0.5086, 0.9973, 0.0879], ["Ga", 0.7486, 0.2556, 0.086], ["Ga", 0.4968, 0.5056, 0.0886], ["Ga", 0.7537, 0.7444, 0.0868], ["Sb", 0.1157, 0.3763, 0.0397], ["Sb", 0.4063, 0.1578, 0.0505], ["Sb", 0.1444, 0.896, 0.0464], ["Sb", 0.3724, 0.6307, 0.0452], ["Sb", 0.6275, 0.4012, 0.042], ["Sb", 0.8584, 0.1148, 0.043], ["Sb", 0.6303, 0.87, 0.0433], ["Sb", 0.8829, 0.6397, 0.0363], ["Ga", 0.9864, 0.226, 0.9988], ["Ga", 0.2842, 0.0331, 0.012], ["Ga", 0.0049, 0.8196, 0.9979], ["Ga", 0.2575, 0.504, 0.9995], ["Ga", 0.4747, 0.3182, 0.9974], ["Ga", 0.7887, 0.9448, 0.994], ["Ga", 0.4964, 0.747, 0.9981], ["Ga", 0.6939, 0.5678, 0.9962], ["N", 0.1834, 0.2453, 0.4794], ["N", 0.2377, 0.7313, 0.493], ["Al", 0.8336, 0.8078, 0.8542], ["Al", 0.3171, 0.4674, 0.8548], ["N", 0.3412, 0.3243, 0.8391], ["N", 0.7023, 0.9853, 0.6901], ["N", 0.0839, 0.2673, 0.8204], ["N", 0.6078, 0.8676, 0.5916], ["N", 0.7268, 0.1424, 0.8318], ["Al", 0.0983, 0.2903, 0.5868], ["N", 0.5783, 0.0464, 0.9219], ["N", 0.8509, 0.0911, 0.9136], ["Al", 0.3526, 0.2048, 0.8667], ["N", 0.0118, 0.8385, 0.5259], ["Al", 0.4284, 0.8171, 0.9025], ["Al", 0.0342, 0.5682, 0.7301], ["N", 0.0142, 0.7297, 0.6069], ["N", 0.3582, 0.4352, 0.6909], ["Al", 0.3095, 0.7317, 0.5781], ["N", 0.0019, 0.7432, 0.9518], ["Al", 0.0426, 0.0983, 0.6416], ["Al", 0.611, 0.8069, 0.9415], ["Al", 0.7627, 0.1518, 0.7814], ["N", 0.6986, 0.279, 0.8975], ["Al", 0.5053, 0.5035, 0.7073], ["Al", 0.6339, 0.9903, 0.7352], ["N", 0.7487, 0.5279, 0.7952], ["N", 0.4134, 0.4381, 0.6012], ["Al", 0.2896, 0.7339, 0.6561], ["N", 0.2184, 0.6126, 0.5689], ["N", 0.5921, 0.5196, 0.663], ["Al", 0.449, 0.6409, 0.7864], ["N", 0.3696, 0.0117, 0.6735], ["N", 0.0182, 0.251, 0.6318], ["Al", 0.3366, 0.3637, 0.6404], ["N", 0.1669, 0.4556, 0.8505], ["Al", 0.9224, 0.4624, 0.5756], ["N", 0.9837, 0.08, 0.8383], ["Al", 0.8901, 0.3402, 0.7312], ["Al", 0.0106, 0.4396, 0.5115], ["Al", 0.214, 0.9559, 0.7824], ["Al", 0.2708, 0.6272, 0.9122], ["N", 0.7632, 0.2401, 0.5155], ["N", 0.9502, 0.6619, 0.7657], ["N", 0.5891, 0.623, 0.5863], ["N", 0.3491, 0.7175, 0.8764], ["N", 0.9495, 0.3477, 0.47], ["Al", 0.0757, 0.7158, 0.6604], ["Al", 0.2654, 0.764, 0.8327], ["N", 0.2154, 0.5943, 0.9601], ["N", 0.0119, 0.2344, 0.7389], ["N", 0.1504, 0.0673, 0.6765], ["Al", 0.0781, 0.615, 0.9434], ["Al", 0.101, 0.5913, 0.8521], ["N", 0.2702, 0.2018, 0.721], ["N", 0.2941, 0.4582, 0.5244], ["N", 0.3823, 0.9593, 0.8922], ["Al", 0.1251, 0.1416, 0.7227], ["Al", 0.4496, 0.8948, 0.7867], ["N", 0.9705, 0.4478, 0.7601], ["Al", 0.8755, 0.0164, 0.6023], ["Al", 0.4081, 0.4193, 0.9356], ["N", 0.7433, 0.7815, 0.8086], ["Al", 0.2515, 0.1667, 0.518], ["Al", 0.1585, 0.8501, 0.5202], ["N", 0.5001, 0.175, 0.8661], ["Al", 0.8931, 0.2213, 0.5468], ["Al", 0.095, 0.8635, 0.6025], ["Al", 0.6444, 0.1213, 0.6786], ["N", 0.8128, 0.8867, 0.628], ["Al", 0.4691, 0.351, 0.5613], ["N", 0.1241, 0.9662, 0.9177], ["Al", 0.6926, 0.402, 0.7725], ["N", 0.5927, 0.0712, 0.632], ["N", 0.3737, 0.52, 0.8069], ["Al", 0.6793, 0.994, 0.8221], ["N", 0.543, 0.9301, 0.8284], ["Al", 0.8699, 0.4541, 0.9645], ["Al", 0.2363, 0.9838, 0.8786], ["N", 0.562, 0.6496, 0.8223], ["Al", 0.3926, 0.7489, 0.502], ["Al", 0.6119, 0.7874, 0.8403], ["N", 0.1771, 0.1785, 0.5662], ["N", 0.6143, 0.6719, 0.9672], ["N", 0.7252, 0.6956, 0.7246], ["N", 0.7947, 0.6238, 0.6378], ["N", 0.8918, 0.3079, 0.9627], ["Al", 0.3178, 0.3411, 0.7326], ["Al", 0.5002, 0.5463, 0.6209], ["N", 0.1453, 0.8385, 0.7557], ["N", 0.5868, 0.2587, 0.573], ["Al", 0.9023, 0.5411, 0.7938], ["N", 0.0317, 0.0039, 0.597], ["Al", 0.5035, 0.022, 0.8708], ["Al", 0.4864, 0.623, 0.8745], ["N", 0.1898, 0.9095, 0.8354], ["N", 0.8101, 0.162, 0.589], ["Al", 0.9855, 0.0375, 0.9385], ["N", 0.957, 0.8536, 0.8817], ["N", 0.5856, 0.0444, 0.529], ["Al", 0.8389, 0.2418, 0.9153], ["N", 0.5536, 0.1245, 0.7248], ["Al", 0.7245, 0.9962, 0.9139], ["Al", 0.1949, 0.1001, 0.9367], ["N", 0.7393, 0.497, 0.9471], ["Al", 0.4095, 0.9252, 0.7147], ["N", 0.8115, 0.7205, 0.567], ["N", 0.9785, 0.1115, 0.5187], ["Al", 0.8664, 0.7446, 0.6187], ["N", 0.7399, 0.0035, 0.7732], ["N", 0.2219, 0.1417, 0.8829], ["N", 0.4136, 0.8407, 0.5412], ["Al", 0.6966, 0.6613, 0.7768], ["Al", 0.6832, 0.621, 0.9175], ["N", 0.6097, 0.3996, 0.7264], ["N", 0.3776, 0.5178, 0.8988], ["N", 0.3572, 0.2108, 0.6353], ["Al", 0.446, 0.0711, 0.6325], ["N", 0.5729, 0.7564, 0.8921], ["Al", 0.6569, 0.9151, 0.6434], ["N", 0.3986, 0.7014, 0.62], ["Al", 0.0562, 0.7475, 0.7868], ["Al", 0.5228, 0.9361, 0.5572], ["N", 0.3806, 0.233, 0.5409], ["Al", 0.1013, 0.594, 0.6034], ["N", 0.8092, 0.9705, 0.5483], ["Al", 0.6663, 0.1927, 0.6104], ["N", 0.5237, 0.3234, 0.9411], ["Al", 0.2854, 0.1399, 0.6741], ["N", 0.5962, 0.3734, 0.8164], ["N", 0.5341, 0.8807, 0.7413], ["N", 0.991, 0.3386, 0.5521], ["N", 0.1989, 0.3864, 0.6122], ["N", 0.4704, 0.6269, 0.5005], ["N", 0.9842, 0.497, 0.9334], ["Al", 0.2252, 0.5254, 0.6921], ["Al", 0.025, 0.3872, 0.8495], ["Al", 0.0776, 0.8149, 0.9105], ["N", 0.1602, 0.8367, 0.6495], ["N", 0.4038, 0.043, 0.5815], ["N", 0.3202, 0.0683, 0.9628], ["N", 0.9002, 0.879, 0.7239], ["Al", 0.0911, 0.0619, 0.5521], ["Al", 0.4453, 0.3738, 0.8042], ["Al", 0.0879, 0.3664, 0.7439], ["Al", 0.6944, 0.3934, 0.6796], ["N", 0.8433, 0.4143, 0.6867], ["N", 0.9755, 0.2877, 0.8866], ["Al", 0.5727, 0.7523, 0.7166], ["Al", 0.6394, 0.5157, 0.834], ["N", 0.1901, 0.6182, 0.6519], ["N", 0.9936, 0.4932, 0.6213], ["Al", 0.8994, 0.5342, 0.6608], ["N", 0.7419, 0.8778, 0.9455], ["N", 0.963, 0.8705, 0.8002], ["N", 0.9334, 0.9418, 0.9751], ["Al", 0.0738, 0.3887, 0.6483], ["Al", 0.644, 0.406, 0.9195], ["N", 0.7089, 0.2497, 0.6582], ["N", 0.1039, 0.0506, 0.7646], ["N", 0.2121, 0.0083, 0.5194], ["N", 0.1228, 0.4893, 0.4787], ["Al", 0.7227, 0.0926, 0.5373], ["Al", 0.8279, 0.8773, 0.7755], ["Al", 0.5015, 0.1471, 0.5495], ["Al", 0.0727, 0.1821, 0.8641], ["N", 0.7727, 0.4569, 0.5683], ["N", 0.3714, 0.4089, 0.4547], ["Al", 0.1887, 0.5846, 0.5163], ["N", 0.9559, 0.5268, 0.8458], ["Al", 0.8448, 0.9572, 0.6808], ["Al", 0.311, 0.9482, 0.5552], ["Al", 0.0244, 0.9248, 0.7516], ["N", 0.1613, 0.6645, 0.8128], ["N", 0.5515, 0.4344, 0.5267], ["Al", 0.2309, 0.9338, 0.6771], ["Al", 0.6844, 0.6451, 0.6716], ["N", 0.9692, 0.6486, 0.6892], ["Al", 0.8636, 0.2191, 0.6431], ["N", 0.4671, 0.8472, 0.9555], ["Al", 0.8787, 0.723, 0.7228], ["Al", 0.9184, 0.9525, 0.5129], ["Al", 0.8747, 0.8059, 0.9289], ["N", 0.2138, 0.8454, 0.5712], ["N", 0.3545, 0.3999, 0.982], ["N", 0.9981, 0.5661, 0.5415], ["Al", 0.0287, 0.1604, 0.7894], ["N", 0.8115, 0.6887, 0.8967], ["N", 0.3546, 0.9993, 0.7643], ["Al", 0.6801, 0.3568, 0.5446], ["N", 0.1057, 0.4333, 0.6967], ["N", 0.7557, 0.9422, 0.8637], ["Al", 0.2598, 0.749, 0.7437], ["N", 0.3595, 0.7695, 0.7893], ["Al", 0.905, 0.5703, 0.8929], ["N", 0.0702, 0.1747, 0.9534], ["N", 0.8857, 0.9296, 0.4597], ["N", 0.4321, 0.2817, 0.763], ["Al", 0.8465, 0.0712, 0.8601], ["Al", 0.7462, 0.8541, 0.5722], ["N", 0.5987, 0.7723, 0.663], ["Al", 0.0291, 0.9328, 0.8418], ["N", 0.5053, 0.6282, 0.7377], ["Al", 0.6351, 0.253, 0.8479], ["N", 0.7741, 0.2802, 0.7593], ["Al", 0.2413, 0.3894, 0.4807], ["Al", 0.4258, 0.4809, 0.4974], ["Al", 0.9562, 0.7115, 0.5493], ["Al", 0.5617, 0.2664, 0.7385], ["Al", 0.559, 0.5814, 0.5379], ["N", 0.0367, 0.1283, 0.4331], ["Al", 0.2078, 0.3408, 0.8152], ["Al", 0.2794, 0.4748, 0.5771], ["Al", 0.3917, 0.1391, 0.7476], ["N", 0.6092, 0.5218, 0.8859], ["Al", 0.3141, 0.1783, 0.5863], ["N", 0.3206, 0.8126, 0.7009], ["Al", 0.0318, 0.208, 0.4807], ["Al", 0.2326, 0.5457, 0.7828], ["Al", 0.5398, 0.7514, 0.6139], ["N", 0.2002, 0.6098, 0.7361], ["Al", 0.7392, 0.5934, 0.588], ["N", 0.9008, 0.0769, 0.6571], ["N", 0.1278, 0.6725, 0.8951], ["Al", 0.5715, 0.1986, 0.9153], ["Al", 0.0204, 0.3281, 0.9338], ["N", 0.218, 0.3962, 0.7676], ["Al", 0.4355, 0.9927, 0.943]]}, "structure_after_r2scan": {"lattice_angstrom": [[12.272, 0.0, 0.0], [0.0, 12.272, 0.0], [0.0, 0.0, 34.971]], "sites_fractional": [["Ga", 0.0046, 0.9641, 0.4352], ["Ga", 0.1801, 0.1842, 0.4254], ["Ga", 0.015, 0.4455, 0.4379], ["Ga", 0.2439, 0.7286, 0.4371], ["Ga", 0.4315, 0.9097, 0.442], ["Ga", 0.7936, 0.27, 0.4642], ["Ga", 0.4531, 0.4412, 0.4179], ["Ga", 0.806, 0.8051, 0.432], ["Sb", 0.1352, 0.363, 0.3851], ["Sb", 0.3699, 0.1015, 0.4024], ["Sb", 0.1329, 0.8558, 0.3914], ["Sb", 0.381, 0.6263, 0.3914], ["Sb", 0.6427, 0.3567, 0.4024], ["Sb", 0.8764, 0.1536, 0.3999], ["Sb", 0.6261, 0.8829, 0.3999], ["Sb", 0.8841, 0.6132, 0.4033], ["Ga", 0.9951, 0.2508, 0.3471], ["Ga", 0.254, 0.9992, 0.3504], ["Ga", 0.9913, 0.7359, 0.3513], ["Ga", 0.2541, 0.5057, 0.3478], ["Ga", 0.4991, 0.2407, 0.3556], ["Ga", 0.7557, 0.006, 0.3541], ["Ga", 0.5109, 0.7593, 0.3507], ["Ga", 0.7485, 0.4984, 0.3547], ["Sb", 0.125, 0.125, 0.3071], ["Sb", 0.375, 0.375, 0.3071], ["Sb", 0.125, 0.625, 0.3071], ["Sb", 0.375, 0.875, 0.3071], ["Sb", 0.625, 0.125, 0.3071], ["Sb", 0.875, 0.375, 0.3071], ["Sb", 0.625, 0.625, 0.3071], ["Sb", 0.875, 0.875, 0.3071], ["Ga", 0.0, 0.0, 0.2632], ["Ga", 0.25, 0.25, 0.2632], ["Ga", 0.0, 0.5, 0.2632], ["Ga", 0.25, 0.75, 0.2632], ["Ga", 0.5, 0.0, 0.2632], ["Ga", 0.75, 0.25, 0.2632], ["Ga", 0.5, 0.5, 0.2632], ["Ga", 0.75, 0.75, 0.2632], ["Sb", 0.125, 0.375, 0.2193], ["Sb", 0.375, 0.125, 0.2193], ["Sb", 0.125, 0.875, 0.2193], ["Sb", 0.375, 0.625, 0.2193], ["Sb", 0.625, 0.375, 0.2193], ["Sb", 0.875, 0.125, 0.2193], ["Sb", 0.625, 0.875, 0.2193], ["Sb", 0.875, 0.625, 0.2193], ["Ga", 0.0, 0.25, 0.1755], ["Ga", 0.25, 0.0, 0.1755], ["Ga", 0.0, 0.75, 0.1755], ["Ga", 0.25, 0.5, 0.1755], ["Ga", 0.5, 0.25, 0.1755], ["Ga", 0.75, 0.0, 0.1755], ["Ga", 0.5, 0.75, 0.1755], ["Ga", 0.75, 0.5, 0.1755], ["Sb", 0.125, 0.125, 0.1316], ["Sb", 0.375, 0.375, 0.1316], ["Sb", 0.125, 0.625, 0.1316], ["Sb", 0.375, 0.875, 0.1316], ["Sb", 0.625, 0.125, 0.1316], ["Sb", 0.875, 0.375, 0.1316], ["Sb", 0.625, 0.625, 0.1316], ["Sb", 0.875, 0.875, 0.1316], ["Ga", 0.9959, 0.004, 0.0871], ["Ga", 0.241, 0.2588, 0.0869], ["Ga", 0.9947, 0.5006, 0.084], ["Ga", 0.2494, 0.7529, 0.0882], ["Ga", 0.5082, 0.998, 0.0875], ["Ga", 0.7517, 0.2522, 0.0859], ["Ga", 0.4953, 0.5047, 0.0884], ["Ga", 0.7504, 0.7468, 0.0869], ["Sb", 0.1063, 0.3649, 0.0384], ["Sb", 0.3973, 0.1497, 0.0491], ["Sb", 0.1333, 0.8845, 0.0439], ["Sb", 0.3624, 0.6204, 0.0452], ["Sb", 0.6202, 0.389, 0.0427], ["Sb", 0.8476, 0.1011, 0.0435], ["Sb", 0.6201, 0.862, 0.0414], ["Sb", 0.8733, 0.6356, 0.037], ["Ga", 0.9768, 0.2036, 0.9981], ["Ga", 0.2757, 0.0201, 0.0116], ["Ga", 0.9879, 0.8028, 0.9963], ["Ga", 0.2474, 0.4908, 0.9991], ["Ga", 0.4663, 0.3022, 0.9975], ["Ga", 0.7781, 0.9199, 0.9913], ["Ga", 0.4885, 0.7284, 0.9976], ["Ga", 0.6878, 0.5498, 0.9971], ["N", 0.1699, 0.2271, 0.4792], ["N", 0.229, 0.7099, 0.4907], ["Al", 0.8323, 0.7989, 0.8416], ["Al", 0.3036, 0.4434, 0.8535], ["N", 0.3287, 0.2999, 0.8382], ["N", 0.6865, 0.9609, 0.6877], ["N", 0.072, 0.2412, 0.819], ["N", 0.5911, 0.8458, 0.5897], ["N", 0.7128, 0.1188, 0.8296], ["Al", 0.0823, 0.2649, 0.5857], ["N", 0.5696, 0.0193, 0.9198], ["N", 0.8401, 0.0651, 0.9114], ["Al", 0.3404, 0.1802, 0.8656], ["N", 0.9931, 0.8131, 0.521], ["Al", 0.4161, 0.7936, 0.9018], ["Al", 0.0226, 0.5416, 0.7277], ["N", 0.9966, 0.7071, 0.6031], ["N", 0.3473, 0.4107, 0.6907], ["Al", 0.2903, 0.7092, 0.5767], ["N", 0.9833, 0.7258, 0.9499], ["Al", 0.0273, 0.0738, 0.6396], ["Al", 0.6022, 0.7831, 0.9396], ["Al", 0.75, 0.1284, 0.7794], ["N", 0.686, 0.2533, 0.8962], ["Al", 0.4957, 0.48, 0.7072], ["Al", 0.617, 0.9684, 0.7327], ["N", 0.732, 0.5048, 0.793], ["N", 0.3988, 0.4148, 0.6003], ["Al", 0.2757, 0.7077, 0.6549], ["N", 0.199, 0.5892, 0.566], ["N", 0.5782, 0.4969, 0.6621], ["Al", 0.436, 0.6169, 0.7869], ["N", 0.3532, 0.9848, 0.6713], ["N", 0.0024, 0.2274, 0.6307], ["Al", 0.3223, 0.3394, 0.6392], ["N", 0.1538, 0.4304, 0.849], ["Al", 0.8991, 0.4319, 0.5754], ["N", 0.9712, 0.0553, 0.8362], ["Al", 0.8758, 0.3179, 0.7296], ["Al", 0.9977, 0.4206, 0.5123], ["Al", 0.1989, 0.9304, 0.7806], ["Al", 0.254, 0.6052, 0.9111], ["N", 0.7477, 0.2181, 0.5135], ["N", 0.9366, 0.6368, 0.7631], ["N", 0.5731, 0.6, 0.5851], ["N", 0.3327, 0.6962, 0.8761], ["N", 0.9374, 0.334, 0.4701], ["Al", 0.0659, 0.6802, 0.655], ["Al", 0.2514, 0.7392, 0.8315], ["N", 0.1997, 0.5776, 0.9593], ["N", 0.9973, 0.2081, 0.7378], ["N", 0.1345, 0.0404, 0.6747], ["Al", 0.0612, 0.5945, 0.9428], ["Al", 0.0864, 0.565, 0.8507], ["N", 0.2551, 0.1751, 0.7193], ["N", 0.2893, 0.4362, 0.5239], ["N", 0.3694, 0.9357, 0.8912], ["Al", 0.1093, 0.1148, 0.7209], ["Al", 0.4361, 0.8694, 0.7851], ["N", 0.958, 0.4229, 0.7585], ["Al", 0.8593, 0.9937, 0.5999], ["Al", 0.3983, 0.399, 0.9347], ["N", 0.7237, 0.756, 0.8034], ["Al", 0.2356, 0.1437, 0.5166], ["Al", 0.1407, 0.8268, 0.5175], ["N", 0.4872, 0.1499, 0.8651], ["Al", 0.877, 0.1972, 0.5447], ["Al", 0.0794, 0.8398, 0.6009], ["Al", 0.6293, 0.0974, 0.6762], ["N", 0.7961, 0.8639, 0.6252], ["Al", 0.4508, 0.3289, 0.5591], ["N", 0.1086, 0.942, 0.9161], ["Al", 0.6779, 0.3769, 0.7715], ["N", 0.5767, 0.0476, 0.63], ["N", 0.3592, 0.4941, 0.8049], ["Al", 0.6648, 0.9697, 0.8194], ["N", 0.5296, 0.9052, 0.8269], ["Al", 0.8539, 0.4236, 0.9611], ["Al", 0.2232, 0.9588, 0.8775], ["N", 0.5428, 0.6229, 0.8244], ["Al", 0.3842, 0.7293, 0.5], ["Al", 0.6012, 0.7597, 0.8391], ["N", 0.1613, 0.1539, 0.5648], ["N", 0.6056, 0.6507, 0.9672], ["N", 0.7159, 0.6738, 0.7199], ["N", 0.7808, 0.6012, 0.635], ["N", 0.8793, 0.2796, 0.9607], ["Al", 0.303, 0.3148, 0.7313], ["Al", 0.4858, 0.5227, 0.6198], ["N", 0.1278, 0.8126, 0.7553], ["N", 0.5693, 0.2345, 0.571], ["Al", 0.8867, 0.5167, 0.7914], ["N", 0.0154, 0.9797, 0.5947], ["Al", 0.4916, 0.9966, 0.8696], ["Al", 0.4733, 0.5995, 0.8744], ["N", 0.1756, 0.8856, 0.8338], ["N", 0.7937, 0.1389, 0.5869], ["Al", 0.9726, 0.0158, 0.9385], ["N", 0.9432, 0.8223, 0.8775], ["N", 0.5669, 0.0209, 0.5263], ["Al", 0.8267, 0.2153, 0.9136], ["N", 0.5374, 0.1011, 0.7224], ["Al", 0.7161, 0.9683, 0.9109], ["Al", 0.1832, 0.0762, 0.9351], ["N", 0.7203, 0.4673, 0.9492], ["Al", 0.3932, 0.8995, 0.7129], ["N", 0.7912, 0.6991, 0.5642], ["N", 0.9639, 0.0907, 0.5166], ["Al", 0.8498, 0.7224, 0.6157], ["N", 0.7243, 0.9816, 0.7703], ["N", 0.2092, 0.1166, 0.8812], ["N", 0.3969, 0.818, 0.5401], ["Al", 0.675, 0.6313, 0.7702], ["Al", 0.6701, 0.5897, 0.9185], ["N", 0.5954, 0.3741, 0.7252], ["N", 0.3621, 0.4958, 0.8976], ["N", 0.3427, 0.1859, 0.6342], ["Al", 0.4299, 0.0467, 0.6307], ["N", 0.5587, 0.7339, 0.8911], ["Al", 0.6399, 0.8919, 0.641], ["N", 0.3823, 0.6797, 0.6176], ["Al", 0.0411, 0.7194, 0.7852], ["Al", 0.5043, 0.9142, 0.5559], ["N", 0.3638, 0.2096, 0.5394], ["Al", 0.063, 0.5689, 0.5904], ["N", 0.7927, 0.9491, 0.5458], ["Al", 0.65, 0.1695, 0.6083], ["N", 0.5094, 0.2961, 0.9404], ["Al", 0.2695, 0.113, 0.6724], ["N", 0.5821, 0.3495, 0.8154], ["N", 0.5189, 0.8575, 0.7392], ["N", 0.9746, 0.3145, 0.5512], ["N", 0.1855, 0.3585, 0.6104], ["N", 0.4602, 0.6058, 0.4986], ["N", 0.9705, 0.4711, 0.9324], ["Al", 0.2136, 0.5001, 0.6912], ["Al", 0.0128, 0.3614, 0.8473], ["Al", 0.0612, 0.7913, 0.9086], ["N", 0.1452, 0.8081, 0.6471], ["N", 0.3868, 0.0192, 0.5797], ["N", 0.309, 0.0472, 0.9613], ["N", 0.8862, 0.8548, 0.7213], ["Al", 0.0752, 0.039, 0.55], ["Al", 0.4317, 0.3488, 0.8029], ["Al", 0.0742, 0.3399, 0.7421], ["Al", 0.6807, 0.3691, 0.6782], ["N", 0.8273, 0.3942, 0.686], ["N", 0.9629, 0.263, 0.8848], ["Al", 0.5639, 0.7324, 0.7142], ["Al", 0.6248, 0.4927, 0.8336], ["N", 0.1845, 0.5902, 0.6515], ["N", 0.9771, 0.468, 0.6193], ["Al", 0.8842, 0.5108, 0.6588], ["N", 0.7375, 0.8506, 0.9426], ["N", 0.9394, 0.844, 0.7994], ["N", 0.9258, 0.9384, 0.9805], ["Al", 0.0617, 0.3672, 0.6463], ["Al", 0.6301, 0.378, 0.9194], ["N", 0.6952, 0.2257, 0.6562], ["N", 0.0879, 0.0239, 0.7632], ["N", 0.1949, 0.9855, 0.5168], ["N", 0.1123, 0.4709, 0.4808], ["Al", 0.7048, 0.07, 0.534], ["Al", 0.8058, 0.8518, 0.7694], ["Al", 0.484, 0.1238, 0.5478], ["Al", 0.0598, 0.1565, 0.8627], ["N", 0.7517, 0.4319, 0.5676], ["N", 0.3585, 0.3913, 0.4527], ["Al", 0.1951, 0.5632, 0.513], ["N", 0.9423, 0.4993, 0.8435], ["Al", 0.8289, 0.9327, 0.6779], ["Al", 0.2931, 0.925, 0.5528], ["Al", 0.0076, 0.8989, 0.7502], ["N", 0.1466, 0.6398, 0.8118], ["N", 0.5371, 0.4112, 0.5251], ["Al", 0.2143, 0.9064, 0.6748], ["Al", 0.6706, 0.6229, 0.6685], ["N", 0.9592, 0.6222, 0.6863], ["Al", 0.8484, 0.1932, 0.6403], ["N", 0.4579, 0.8255, 0.9544], ["Al", 0.8689, 0.6972, 0.7194], ["Al", 0.9025, 0.9331, 0.5101], ["Al", 0.8563, 0.7668, 0.921], ["N", 0.1951, 0.8225, 0.5684], ["N", 0.3511, 0.3916, 0.9823], ["N", 0.9719, 0.5421, 0.5439], ["Al", 0.0159, 0.1359, 0.7877], ["N", 0.7947, 0.6488, 0.8968], ["N", 0.3397, 0.974, 0.7629], ["Al", 0.6629, 0.3318, 0.5429], ["N", 0.0938, 0.4073, 0.6952], ["N", 0.7467, 0.9187, 0.8595], ["Al", 0.2424, 0.7237, 0.7424], ["N", 0.3452, 0.7441, 0.7879], ["Al", 0.8938, 0.5417, 0.8906], ["N", 0.0609, 0.1542, 0.952], ["N", 0.8742, 0.9199, 0.4567], ["N", 0.4173, 0.255, 0.762], ["Al", 0.8336, 0.0492, 0.8575], ["Al", 0.7289, 0.8337, 0.5703], ["N", 0.5822, 0.7493, 0.6607], ["Al", 0.0175, 0.9088, 0.8397], ["N", 0.5122, 0.6051, 0.7407], ["Al", 0.621, 0.2286, 0.8465], ["N", 0.7609, 0.2568, 0.758], ["Al", 0.2311, 0.3684, 0.4804], ["Al", 0.4167, 0.4586, 0.4954], ["Al", 0.9334, 0.6913, 0.5456], ["Al", 0.5464, 0.2416, 0.7371], ["Al", 0.545, 0.5579, 0.5368], ["N", 0.0271, 0.1163, 0.4312], ["Al", 0.1953, 0.3155, 0.814], ["Al", 0.2638, 0.4537, 0.5771], ["Al", 0.3768, 0.1134, 0.7454], ["N", 0.5944, 0.4943, 0.8862], ["Al", 0.2979, 0.1561, 0.585], ["N", 0.3039, 0.7874, 0.6999], ["Al", 0.0184, 0.192, 0.4795], ["Al", 0.2181, 0.5189, 0.7817], ["Al", 0.5228, 0.7288, 0.6114], ["N", 0.186, 0.5835, 0.7356], ["Al", 0.7228, 0.5706, 0.5861], ["N", 0.8857, 0.0521, 0.6547], ["N", 0.1097, 0.6466, 0.894], ["Al", 0.5594, 0.1717, 0.914], ["Al", 0.0086, 0.3019, 0.9323], ["N", 0.2035, 0.3697, 0.7663], ["Al", 0.4238, 0.9695, 0.9417]]}, "definitions": "The barrier for holes is the channel's valence edge less the insulator's, and that for electrons is the insulator's conduction edge less the channel's. By our own rule, the glass's valence edge passes over one filled level for every 20 anions, which in oxides usually puts it 0.2 to 0.7 eV under the highest, and with nitrogen can put it further. Its conduction edge passes over up to as many empty levels that are spread over fewer than ten atoms.", "run_times": ["r²SCAN and HSE06 on the channel's crystal in our DFT code (8 atoms): 64 s on 16 vCPUs (AMD EPYC).", "melt, quench and vibrations of the glass with PET-MAD, 6 runs (142 atoms): 3,089 to 3,964 s each on 4 vCPUs (AMD EPYC).", "r²SCAN relaxation of the glass in our DFT code, 6 runs (142 atoms): 77 to 174 s each on 16 vCPUs (AMD EPYC, Intel Xeon).", "levels of the glass in our DFT code, once with HSE06 and twice with dielectric-dependent PBE0, 6 runs (142 atoms): 147 to 551 s each on 16 vCPUs (AMD EPYC, Intel Xeon).", "melt and quench of the insulator on the channel with PET-MAD, 10 runs (316 atoms): 843 to 2,237 s each on 16 vCPUs (AMD EPYC, Intel Xeon).", "r²SCAN relaxation of the stack in our DFT code, 10 runs (316 atoms): 329 to 749 s each on 16 vCPUs (AMD EPYC, Intel Xeon)."]}